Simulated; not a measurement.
{"formula": "ScIr5Ga4", "space_group": "P4/mmm", "property": "optical response and colour of a metal", "method": {"name": "r²SCAN", "program": "dft", "known_error": "In our tests on 21 metals, its reflectance near 633 nm missed the measured one by 4 percentage points in the median, but by 19 to 28 in copper, TiN and AuAl₂, and in an earlier test by 38 in VN."}, "notes": ["The spectrum is that of independent particles, without local fields or spin–orbit coupling. The free electrons' damping isn't calculated, but taken as 0.1 eV. The transitions between bands are smeared by 0.1 eV, and their lifetimes, which would smooth peaks and dips, are left out.", "A reflectance is a flat surface's at normal incidence, and the colour is that of its mirror reflection in daylight. They and ε are means over polarisations. The film is free-standing and has that mean ε, and the sunlight is AM1.5G. The sphere is far smaller than the wavelength, and a value for a range is a mean over photon energy.", "The lowest plasmon is taken as the first energy at which ε₁ rises through zero with an ε₂ under 2, or under 5 if that zero is sharp. The strongest peak of energy loss can lie far higher. Over 8 eV ε₁ often grazes zero, so the plasmon can be many eV wide, and another zero could have counted. Its energy hasn't been tested against measurement."], "structure": {"cell": {"a": 2.996, "c": 16.059}, "sites": [["Sc", "1a", 0, 0, 0], ["Ir", "1d", 0.5, 0.5, 0.5], ["Ir", "2h", 0.5, 0.5, 0.1189], ["Ir", "2h", 0.5, 0.5, 0.3111], ["Ga", "2g", 0, 0, 0.2088], ["Ga", "2g", 0, 0, 0.4035]], "relaxed_in": "r²SCAN", "starting_structure": "a calculated one from the Alexandria database"}, "values": {"unscreened_plasma_energy_of_free_electrons_eV": 5.16, "least_unscreened_plasma_energy_over_polarisations_eV": 4.49, "polarisation_of_plasmon_and_onset": "across c", "lowest_plasmon_eV": 21.44, "interband_onset_eV": null, "reflectance_percent": {"450 nm": 44, "550 nm": 44, "633 nm": 47, "650 nm": 47}, "permittivity_at_633_nm": {"ε1": 3.2, "ε2": 13}, "interband_ε2": {"0.5 eV": 46, "0.75 eV": 38, "1 eV": 23, "1.25 eV": 20, "1.5 eV": 16, "2 eV": 13, "3 eV": 14, "5 eV": 10}, "colour_CIELAB": {"L*": 72, "a*": 2, "b*": 0, "C*": 2}, "sunlight_absorbed_by_an_opaque_piece_percent": 45, "daylight_through_a_10_nm_film_percent": 32, "width_of_hyperbolic_range_eV": 0.0, "absorption_of_a_small_sphere_in_water_um2_per_um3": {"400 to 700 nm": 15, "700 to 1350 nm": 7.2}, "mean_interband_ε2_from_800_to_2500_nm": 27}, "ground_state": {"method": "r²SCAN", "program": "dft", "energy_above_hull_meV_per_atom": 39, "magnetic_order": "none"}, "notes_on_the_results": {"notes": ["The free electrons' plasma energy is 5.16 eV (5.5 across c and 4.5 along c). The plasmon is given for light polarised across c, where the crystal conducts best. That polarisation's ε₁ first rises through zero at 1.42 eV, but with an ε₂ of 13 that is too damped to count as a plasmon. The lowest zero that is sharp, or has little loss, is the plasmon at 21.44 eV.", "For light polarised across c, the ε₂ of the transitions between bands is already over 1 at 0.3 eV, the lowest energy that is looked at, so no onset is given. A clear window, in which it stays under 1 just above the plasmon, is looked for only where the plasmon lies under 5 eV.", "At 633 nm, by axis, ε is 7.0 + 15i across c and −4.5 + 11i along c. Depending on the polarisation, it reflects 43% across c and 54% along c, a contrast of 11 points.", "The absorption of a small sphere of it in water has no strong, clear peak between 0.5 and 5 eV, but rises to 44 μm² per μm³ by 5 eV. The sphere's plasmon needs ε₁ near −3.5 and a small ε₂.", "From 1.42 eV to 2.31 eV, ε₁ is negative for one polarisation and positive for another, and that is the widest of several such stretches. But to count as hyperbolic it has to be larger in size than ε₂ in both, and no such range is 0.05 eV wide. Within that stretch it comes nearest at 1.84 eV, where ε is 6.9 + 14i across c and −6.7 + 11i along c."]}, "run_times": {"this_property": ["r²SCAN single point with independent-particle optics (10 atoms, 400 k-points, 150 bands, k·p interpolation between the k-points): 3.2 min on 4 vCPUs (AMD EPYC)."]}}